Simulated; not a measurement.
{"formula": "Ag2CuGeS4", "space_group": "I-4", "property": "surface energy and work function", "of": {"face": "(1 0 1)", "terminations": ["S, with Cu at 0.42 Å beneath it as cut", "Ag, with S at 0.64 Å beneath it as cut"]}, "method": {"name": "r²SCAN on a slab", "program": "dft", "known_error": "In our r²SCAN tests, work functions were 0.2 eV too low on average and up to 0.7 (37 faces of 16 crystals), and five elements' mean surface energies within 21% of measurement; compounds' are untested."}, "notes": ["The surface stress is rough: in our test on one face of a metal, it went from 0.8 to 1.9 N/m with the mesh and the thickness.", "The cut breaks 9.0 Ag–S (2.51 to 2.53 Å) and 3.0 Cu–S (2.27 Å) bonds per nm², for the two new faces together.", "The slab's two sides differ, so its energy and stress are their means, and any pair of numbers is in the order of the terminations.", "The slab is bare and stoichiometric. A learned potential (PET-OMat) chose its cut and starting positions, from which r²SCAN relaxed it, with its middle held. A reconstruction may have been missed, and no other thickness was tried."], "caution": "The crystal's structure or ground state is in some doubt; see the notes after the results.", "structure": {"cell": {"a": 5.63, "c": 10.469}, "sites": [["Ag", "2a", 0, 0, 0], ["Ag", "2c", 0, 0.5, 0.25], ["Cu", "2b", 0, 0, 0.5], ["Ge", "2d", 0, 0.5, 0.75], ["S", "8g", 0.2098, 0.2539, 0.6252]], "relaxed_in": "r²SCAN", "starting_structure": "a calculated one from the Alexandria database", "slab": {"atoms": 24, "thickness_A": 14.9, "surface_cell": {"a": 5.63, "b": 6.58, "gamma": 115.3}}}, "values": {"mean_surface_energy_J_per_m2": 0.41, "work_function_eV": [6.25, 5.19], "mean_tensile_surface_stress_averaged_over_directions_N_per_m": -0.1, "outer_atoms_move_out_from_slab_middle_A": [{"S": -0.07}, {"Ag": -0.81}]}, "ground_state": {"method": "r²SCAN", "program": "dft", "energy_above_hull_meV_per_atom": 18, "magnetic_order": "none", "kind_of_order_is_decided_in_this_method": false}, "notes_on_the_results": {"notes": ["Another cut of this face gives 0.41 J/m², as the mean of its two sides.", "The remaining notes are on the crystal's structure and ground state.", "The magnetic order is undecided, since the lowest states are too close to rank with confidence."]}, "run_times": {"this_property": ["The learned potential PET-OMat, first guess at the structure, which DFT may not use (8 atoms): 7 s on 4 vCPUs (AMD EPYC).", "The learned potential PET-OMat, screening and relaxations of candidate slabs, 3 runs (at most 112 atoms): from 61 s (1 face) to 6.1 min (14 faces) on 16 vCPUs (AMD EPYC), summing to 8.5 min.", "r²SCAN relaxation in a fixed cell, 6 runs (cell with vacuum): from 63 s (24 atoms, 42 k-points, 5 steps) to 5.5 min (48 atoms, 18 k-points, 7 steps) on 16 vCPUs (Intel Xeon), summing to 15 min.", "r²SCAN single point, 12 runs: from 42 s (8 atoms, 1,377 k-points) to 5.0 min (48 atoms, 45 k-points, cell with vacuum) on 16 vCPUs (Intel Xeon), summing to 28 min.", "Together these used 14 vCPU-hours.", "These runs were for 6 cuts of its faces together."]}}